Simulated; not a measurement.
{"formula": "TiNi9As2", "space_group": "P4/mmm", "property": "plasma frequency and Fermi velocity", "method": {"name": "r²SCAN", "program": "The DFT code and BoltzTraP2 26.3.1", "known_error": "In our tests on 28 metals, its plasma frequencies missed the measured ones by 13% in the median and were mostly too high, most of all in the magnets Fe and FeSn, at 1.7 and 2.6 times the measured."}, "notes": ["BoltzTraP2 interpolated the bands from 355 irreducible k-points. The sums over the Fermi surface are at 300 K, without spin–orbit coupling. The plasma frequency is Drude's, unscreened. All electrons are taken to have one mean free path λ, which isn't calculated. Correlations that make electrons heavier are left out.", "These are the figures of the magnetic order that is given, and can change much with that order."], "caution": "The crystal's structure or ground state is in some doubt; see the notes after the results.", "structure": {"cell": {"a": 3.554, "c": 10.707}, "sites": [["Ti", "1a", 0, 0, 0], ["Ni", "1c", 0.5, 0.5, 0], ["Ni", "2e", 0, 0.5, 0.5], ["Ni", "2h", 0.5, 0.5, 0.3354], ["Ni", "4i", 0, 0.5, 0.1673], ["As", "2g", 0, 0, 0.333]], "relaxed_in": "r²SCAN", "starting_structure": "a calculated one from the Alexandria database"}, "values": {"plasma_frequency_eV": 2.62, "rms_fermi_velocity_1e5_m_per_s": 2.29, "resistivity_times_mean_free_path_1e-16_ohm_m2": 18.1, "lowest_plasma_frequency_eV": 1.76, "highest_plasma_frequency_eV": 2.96, "resistivity_times_mean_free_path_along_best_axis_1e-16_ohm_m2": 14.5, "resistivity_times_mean_free_path_along_worst_axis_1e-16_ohm_m2": 35.2, "spin_polarisation_of_current_percent": 45}, "ground_state": {"method": "r²SCAN", "program": "dft", "energy_above_hull_meV_per_atom": 52, "magnetic_order": "ferromagnetic", "kind_of_order_is_decided_in_this_method": false}, "notes_on_the_results": {"notes": ["The plasma frequency is 2.96 eV in the ab plane and 1.76 along c, with a root mean square of 2.62.", "The resistivity times λ is 14.5 × 10⁻¹⁶ Ω m² in the ab plane and 35.2 along c, with a harmonic mean of 18.1.", "The mean plasma frequency is 2.23 eV for the majority spin and 1.37 eV for the minority spin, which add in squares. In these sums the two spins have 0.37 and 0.19 states per eV and atom, with root-mean-square velocities of 2.41 and 2.05 × 10⁵ m/s. With one relaxation time, the current's spin polarisation is 45%, in favour of the majority spin.", "The remaining notes are on the crystal's structure and ground state.", "The magnetic order is undecided, since the lowest states are too close to rank with confidence. DFT often gives a metal weak moments that the real one lacks, so this one's may not be real."]}, "run_times": {"this_property": ["r²SCAN single point with band energies, 5 runs (12 atoms, 784 k-points, spin-polarised): from 30 s (bands at 60 k-points) to 58 s (bands at 320 k-points) on 16 vCPUs (Intel Xeon), summing to 3.6 min.", "BoltzTraP2, band interpolation and Boltzmann transport, 3 runs (12 atoms): from 6 s (17 bands, 60 irreducible k-points) to 7 s (18 bands, 355 irreducible k-points) on 4 vCPUs (AMD EPYC), summing to 20 s.", "Together these used 59 vCPU-minutes."]}}